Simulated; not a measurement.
{"material": "amorphous Ge₂₃Se₄₇Te₃₀", "nominal_atomic_percent": {"Ge": 23.0, "Se": 47.0, "Te": 30.0}, "how_its_cells_were_made": "A learned potential (a NEP) cooled 6 melts of about 100 atoms (starting temperature 1200 K) at 0.7 K/ps, under 0.3 GPa, and another, PET-MAD, annealed them. VASP, in r²SCAN+rVV10 without spin, then relaxed each glass's atoms and volume at 0 K. The melts were cooled under a load, which was chosen to bring six trial glasses near their measured densities. So fast a quench leaves more disorder than a real glass has, and the composition may really crystallise or unmix.", "cell": "Number 5 of 6. One cell's values scatter about the glass's.", "atoms_in_the_cell": {"Ge": 23, "Se": 47, "Te": 30}, "structure": {"method": "A learned potential's quench, last relaxed in r²SCAN+rVV10 by our DFT code.", "cubic_cell_side_angstrom": 14.887, "positions_angstrom": {"Ge": [[11.06, 2.91, 7.42], [8.45, 0.68, 8.76], [3.61, 5.51, 8.46], [8.27, 3.47, 1.54], [1.86, 3.71, 5.93], [10.87, 5.98, 9.27], [1.9, 11.3, 11.09], [4.32, 11.28, 6.3], [11.28, 2.77, 3.56], [9.78, 9.13, 10.77], [1.09, 12.07, 7.88], [5.44, 8.52, 8.06], [6.3, 6.51, 1.08], [13.6, 8.37, 0.74], [11.44, 5.53, 1.4], [13.71, 12.66, 12.9], [7.18, 14.79, 0.19], [3.97, 13.04, 0.92], [4.39, 9.4, 0.46], [12.22, 7.87, 12.02], [6.1, 14.47, 6.14], [10.6, 2.85, 11.09], [4.67, 2.85, 6.31]], "Se": [[3.47, 7.54, 7.24], [5.09, 10.89, 8.5], [7.56, 12.86, 5.23], [7.86, 8.25, 1.42], [5.47, 4.0, 8.2], [12.24, 11.37, 14.31], [3.9, 6.12, 10.73], [11.33, 7.89, 1.21], [9.95, 7.79, 12.76], [14.17, 7.84, 13.36], [1.03, 11.83, 13.22], [12.87, 6.14, 10.49], [6.16, 5.73, 13.73], [3.31, 10.98, 1.94], [5.89, 13.91, 2.01], [2.69, 1.6, 6.71], [9.12, 1.85, 3.04], [13.04, 12.98, 10.66], [13.35, 14.68, 14.14], [13.41, 4.59, 0.68], [7.07, 8.65, 6.32], [12.03, 9.84, 10.72], [0.34, 10.48, 9.51], [3.75, 9.81, 11.48], [8.17, 10.75, 10.54], [9.49, 7.84, 8.76], [3.82, 4.52, 4.85], [1.34, 4.87, 7.96], [2.01, 10.71, 6.17], [6.99, 2.29, 14.8], [12.1, 1.77, 5.6], [11.43, 5.23, 7.09], [0.25, 7.08, 2.01], [6.24, 1.66, 5.01], [9.28, 4.67, 10.39], [6.78, 4.88, 2.76], [3.1, 8.67, 13.43], [1.5, 4.12, 11.44], [0.11, 3.41, 4.38], [8.73, 2.48, 7.24], [9.59, 4.77, 0.08], [4.56, 12.37, 13.58], [4.18, 7.4, 1.73], [11.03, 5.12, 3.72], [6.22, 14.8, 8.49], [11.75, 3.11, 13.16], [3.96, 13.56, 5.75]], "Te": [[5.48, 9.67, 4.61], [9.77, 14.18, 5.49], [1.86, 5.16, 13.79], [10.25, 13.72, 8.42], [6.18, 7.23, 10.19], [2.82, 13.36, 9.59], [14.28, 13.78, 6.98], [1.45, 3.63, 2.2], [3.38, 1.72, 2.42], [12.42, 2.04, 9.44], [11.23, 11.93, 4.78], [1.92, 14.62, 1.11], [4.29, 4.04, 14.34], [8.41, 1.34, 11.29], [2.77, 1.92, 11.93], [5.71, 14.5, 12.87], [14.21, 7.94, 5.83], [9.56, 13.88, 0.28], [13.01, 1.91, 1.85], [10.72, 14.05, 11.4], [9.07, 12.22, 12.74], [11.59, 8.48, 5.24], [13.84, 10.88, 1.41], [0.3, 13.92, 4.27], [10.67, 10.35, 7.02], [0.75, 8.95, 3.69], [14.0, 1.9, 12.84], [6.85, 9.9, 14.64], [12.83, 14.14, 2.88], [0.87, 0.23, 10.72]]}}, "density": {"method": "The volume that VASP's r²SCAN+rVV10 gave after the learned potential's quench.", "known_error": "It was about 4% under the measured density in 32 chalcogenide glasses and films.", "g_per_cm3": 4.64}, "thermal_conductivity": {"method": "Calculated by the harmonic theory of Allen and Feldman, in r²SCAN+rVV10 without spin, by our plane-wave PAW DFT code. That relaxed the cell's atoms again at its volume, to 0.003 eV/Å, and found its force constants by perturbation theory, at 300 eV and Γ. They were interpolated to 4×4×4 wavevectors, with the long-ranged forces of the Born charges. A mode's diffusivity sums its couplings to the others by the heat flux, and we gave that sum's delta function a Gaussian's standard deviation of 0.35 meV, which is four spacings of the lower half of the modes. The modes have Bose–Einstein statistics, and the structure is frozen at every temperature. Anharmonicity, the long free paths of sound waves, any electrons' heat and a film's interfaces are left out.", "known_error": "It usually reads low, and it failed its check on changes. For about 35 chalcogenide glasses and films at room temperature, it gave a median of about 0.75 of the measured value, and 0.6 to 1.15 for eight in ten. Most bulk selenides read about 0.7, as did Ge₂Sb₂Te₅, the best-measured film, while one laboratory's films and two Te-rich glasses mostly read high. It followed the changes among bulk Ge–Ga–Se glasses, but among like tellurides it did worse than assuming none. Other temperatures are unchecked, and many such glasses soften or crystallise below 600 K.", "at_300_k_w_per_m_k": 0.122, "along_x_y_and_z_at_300_k_w_per_m_k": [0.0995, 0.158, 0.108], "by_temperature_w_per_m_k": {"100 K": 0.112, "150 K": 0.117, "200 K": 0.12, "250 K": 0.121, "300 K": 0.122, "400 K": 0.123, "500 K": 0.123, "600 K": 0.123}}, "dielectric_response": {"method": "Perturbation theory in r²SCAN+rVV10 by our DFT code, on one shifted k-point, with the ions' part from the harmonic modes at Γ. One soft mode can dominate that part in a cell.", "known_error": "These weren't checked against measurements, and defect levels in a quenched cell's gap can inflate them. In 99 chalcogenide cells the electronic constant was a median 6% above that of a method in VASP, and the static one 9%. In this cell, the program warned that the k-points may be too few for this response.", "electronic_dielectric_constant": 8.55, "static_dielectric_constant": 13.2, "mean_born_charges_e": {"Ge": 2.46, "Se": -1.3, "Te": 0.15}}, "run_times": ["r²SCAN+rVV10 relaxation, perturbation theory with a field and Allen–Feldman sums in our DFT code (100 atoms): 2,760 s on 16 vCPUs (AMD EPYC)."]}